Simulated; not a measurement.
{"formula": "Ba2MgIn6", "space_group": "P-3m1", "property": "surface energy and work function", "of": {"face": "(0 0 0 1)", "terminations": ["Mg, with Ba at 0.96 Å beneath it as cut", "Ba, with 3 In at 1.33 Å beneath it as cut"]}, "method": {"name": "r²SCAN on a slab", "program": "dft", "known_error": "In our r²SCAN tests, work functions were 0.2 eV too low on average and up to 0.7 (37 faces of 16 crystals), and five elements' mean surface energies within 21% of measurement; compounds' are untested."}, "notes": ["The surface stress is rough: in our test on one face of a metal, it went from 0.8 to 1.9 N/m with the mesh and the thickness.", "The cut breaks 15.2 Ba–In (3.74 Å), 7.6 Ba–Ba (4.34 Å), 7.6 Ba–Mg (4.01 Å) and 7.6 Mg–In (3.07 Å) bonds per nm², for the two new faces together.", "The slab's two sides differ, so its energy and stress are their means, and any pair of numbers is in the order of the terminations.", "The slab is bare and stoichiometric. A learned potential (PET-OMat) chose its cut and starting positions, from which r²SCAN relaxed it, with its middle held. A reconstruction may have been missed, and no other thickness was tried."], "caution": "Some of these results are doubtful; see the notes after them.", "values": {"mean_surface_energy_J_per_m2": 0.66, "work_function_eV": [2.57, 2.28], "mean_tensile_surface_stress_averaged_over_directions_N_per_m": -0.2, "outer_atoms_move_out_from_slab_middle_A": [{"Mg": -0.54}, {"Ba": -0.13}]}, "structure": {"cell": {"a": 6.747, "c": 6.799}, "sites": [["Ba", "2d", "1/3", "2/3", 0.1409], ["Mg", "1a", 0, 0, 0], ["In", "6i", 0.1754, 0.8246, 0.663]], "relaxed_in": "r²SCAN", "starting_structure": "a calculated one from the Alexandria database", "slab": {"atoms": 18, "thickness_A": 13.6, "surface_cell": {"a": 6.75, "b": 6.75, "gamma": 120.0}}}, "ground_state": {"method": "r²SCAN", "program": "dft", "energy_above_hull_meV_per_atom": 59, "magnetic_order": "none"}, "notes_on_the_results": {"notes": ["Another cut of this face, which the learned potential puts about as low or lower, wasn't calculated to the end or failed a check."]}, "run_times": {"this_property": ["The learned potential PET-OMat, first guess at the structure, which DFT may not use (9 atoms): 9 s on 4 vCPUs (AMD EPYC).", "The learned potential PET-OMat, screening and relaxations of candidate slabs, 3 runs (at most 112 atoms): from 41 s (1 face) to 2.2 min (13 faces) on 16 vCPUs, summing to 3.7 min.", "r²SCAN relaxation in a fixed cell, 5 runs (cell with vacuum): from 18 s (18 atoms, 36 k-points, 5 steps) to 3.8 min (54 atoms, 12 k-points, 7 steps) on 16 vCPUs, summing to 8.1 min.", "r²SCAN single point, 10 runs: from 14 s (9 atoms, 810 k-points) to 3.2 min (54 atoms, 24 k-points, cell with vacuum) on 16 vCPUs, summing to 10 min.", "Together these used 5.8 vCPU-hours.", "These runs were for 5 cuts of its faces together."]}}